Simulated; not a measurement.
{"formula": "IrAs3", "space_group": "Im-3", "property": "a first look at the mean thermal expansion and, from orthorhombic up, each axis's", "method": {"name": "quasi-harmonic phonons in a learned potential, starting from the crystal as relaxed in r²SCAN", "program": "the learned potential PET-OMat", "settings": {"potential": "PET-OMat"}, "run_in": "PET-OMat", "by_quantity": ["bulk modulus: PET-OMat, Reuss's bound at 300 K, on a structure that the potential relaxed and DFT didn't", "Grüneisen parameter, linear thermal expansion: PET-OMat, quasi-harmonic to first order, on a structure that the potential relaxed and DFT didn't, at 300 K", "heat capacity: PET-OMat, quasi-harmonic to first order, at constant pressure, on a structure that the potential relaxed and DFT didn't, at 300 K", "mean linear thermal expansion: PET-OMat, quasi-harmonic to first order, on a structure that the potential relaxed and DFT didn't"], "in_general": "The potential, not DFT, relaxes the crystal, whose phonons are calculated with it pulled and pushed. Grüneisen's relation gives the expansion, at the volume of 0 K. A potential's phonons can change erratically with strain. Which axis expands most is often wrong. The potential gives the forces and stresses. Our own scripts relax the crystal and take its compliance and force constants by finite differences, phonopy interpolates those, and the scripts sum over the modes.", "caveats": ["This first-order formula was chosen here over the full quasi-harmonic one because it matched measured expansions better, and this crystal may have been among those compared."]}, "notes": ["Thermal expansion, quasi-harmonic to first order, in the learned potential PET-OMat, which learned PBE. The potential itself relaxed the crystal, to 19.90 Å³ per atom, and every value here is for that structure, which DFT didn't relax. The phonons are on a dense mesh, with the crystal pulled and pushed a little. It leaves out electrons, spins, defects, melting and other changes of phase, and any anharmonicity beyond the modes' shift with strain."], "structure": {"cell": {"a": 8.514}, "sites": [["Ir", "8c", 0.25, 0.25, 0.25], ["As", "24g", 0, 0.1451, 0.3479]], "relaxed_in": "r²SCAN", "starting_structure": "a measured one from the Crystallography Open Database"}, "values": {"mean_linear_thermal_expansion_at_300_K_by_a_learned_potential_in_10⁻⁶/K": 7.3, "mean_linear_thermal_expansion_from_300_to_1000_K_by_a_learned_potential_in_10⁻⁶/K": 7.8, "mean_Grüneisen_parameter_at_300_K_by_a_learned_potential": 1.35, "thermal_pressure_coefficient_at_300_K_by_a_learned_potential_in_MPa/K": 2.62, "Reuss_bulk_modulus_at_300_K_by_a_learned_potential_in_GPa": "116.8 (and 120.5 at 0 K without vibrations)", "heat_capacity_at_constant_pressure_at_300_K_by_a_learned_potential_in_J/(K·mol_of_atoms)": 23.5, "thermal_expansion_along_a_at_300_K_by_a_learned_potential_in_10⁻⁶/K": 7.3, "thermal_expansion_along_b_at_300_K_by_a_learned_potential_in_10⁻⁶/K": 7.3, "thermal_expansion_along_c_at_300_K_by_a_learned_potential_in_10⁻⁶/K": 7.3}, "notes_on_the_results": {"notes": ["At 300 K the mean linear coefficient is 7.3 × 10⁻⁶/K. The mean coefficient is 4.2 at 100 K, 6.7 at 200 K, 7.6 at 400 K, 7.7 at 500 K, 7.9 at 700 K, 7.9 at 1000 K and 7.9 at 1300 K, and averages 7.8 from 300 to 1000 K. The modes and the stiffness are kept as at 0 K, so a real crystal's coefficient usually rises further when hot.", "At 300 K the coefficient is the mean Grüneisen parameter, 1.35, times the heat capacity, 1.93 J/(K cm³), over three times the bulk modulus, 118.8 GPa by Reuss's bound, all at the volume that zero-point motion gives at 0 K. The first two multiply to the thermal pressure coefficient, by which the pressure rises at fixed volume: 2.62 MPa/K.", "The lowest third of the modes, at 104 cm⁻¹ on average and with 53% of their kinetic energy on As, have a Grüneisen parameter of 0.77, and add 1.5 × 10⁻⁶/K to the mean coefficient. For the middle third (188 cm⁻¹, 82% on As) those are 1.56 and 2.8, and for the highest (253 cm⁻¹, 90% on As) 1.79 and 3.1.", "Zero-point motion changes the static crystal's volume by +0.35%, and warming to 300 K by a further +0.43%. That takes the bulk modulus from the static crystal's 120.5 GPa to 116.8. The heat capacity at 300 K is 23.3 J/(K·mol of atoms) at constant volume, and 23.5 at constant pressure."]}, "run_times": {"this_calculation": ["The learned potential PET-OMat, relaxation (16 atoms): 14 s on 4 vCPUs (AMD EPYC).", "The learned potential PET-OMat, relaxation, and quasi-harmonic phonons in supercells (16-atom unit cell): 2.5 min on 4 vCPUs (AMD EPYC).", "Together these used 11 vCPU-minutes."]}}